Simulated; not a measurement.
{"formula": "TlSe", "space_group": "I4/mcm", "property": "an insulator's band gap by Slater's half-occupation idea, a semilocal stand-in for GW", "method": {"name": "the DFT-1/2 method, starting from the crystal as relaxed in r²SCAN+rVV10", "program": "VASP 6.6.1; Quantum ESPRESSO 7.5 for the free atoms' tabulated potentials", "run_in": "PBEsol-1/2", "in_general": "Ferreira, Marques and Teles's method (2008) adds to PBEsol the change in an atom's potential on losing half an electron, cut off to give the widest gap. It is self-consistent, without spin–orbit coupling. Against Tran and Blaha's measured gaps (2017), ours average 0.3 eV too wide for 32 semiconductors (at worst 1.0), and too narrow for five wide-gap oxides (0.5), seven wide-gap halides (1.0), and copper(I) oxide and halides (0.9). Quantum ESPRESSO's atomic code gives that change in the potential, and VASP the levels. Our own scripts trim the change, add it to the PAW data, choose the shells and radii, and find the band edges.", "caveats": ["Its base functional and its rule for d shells were kept here partly because the alternatives overshot measured gaps further, and this crystal may have been among those compared."]}, "caution": "Some of these results are doubtful; see the notes after them.", "values": {"band_gap_in_PBEsol-1/2_in_eV": 0.42, "excess_of_the_least_direct_gap_over_the_band_gap_in_PBEsol-1/2_in_eV": 0.65}, "structure": {"cell": {"a": 8.023, "c": 7.027}, "sites": [["Tl", "4a", 0, 0, 0.25], ["Tl", "4b", 0, 0.5, 0.25], ["Se", "8h", 0.1802, 0.6802, 0]], "relaxed_in": "r²SCAN+rVV10", "starting_structure": "a measured one from the Crystallography Open Database"}, "notes_on_the_results": {"notes": ["Band gap in PBEsol-1/2, by VASP, on the structure that r²SCAN+rVV10 gave: 0.42 eV, indirect, from the zone-boundary point k = (1, 0, 0) to a point near k = (0.5, 0.5, 0.26). The least direct gap is 1.07 eV, at a point near k = (0.5, 0.5, 0.22). Here k is in the reciprocal axes of the conventional cell.", "In plain PBEsol, the valence top's projection on the atoms' orbitals is 63% Se p and 36% Tl s. Half an electron was taken from each of Se 4p and Tl 6s.", "The radii were scanned on a coarser k-mesh, where plain PBEsol gives no gap, and its bands overlap by at least 0.12 eV. With Se 4p's potential cut off at 1.55, 1.81 and 2.12 Å, the gap is 0.34, 0.42 and 0.34 eV, against 0.00 without it, so 1.81 Å was taken. With Tl 6s's potential cut off at 1.26, 1.47 and 1.72 Å, the gap is 0.42, 0.42 and 0.41 eV, against 0.40 without it, so 1.46 Å was taken, at the peak of a curve through those.", "With the correction, the projection is 64% Se p and 34% Tl s at the valence top, and 44% Tl s and 44% Se p at the conduction bottom. Both edges have much Se p in them. The correction lowers all of a shell's orbitals alike, so the method is unreliable for such a gap.", "Band gap in r²SCAN+rVV10 itself, by our DFT code in the ground state: 0.14 eV, indirect, from the zone-boundary point k = (1, 0, 0) to a point near k = (0.5, 0.5, 0.26)."], "on_the_method": {"caveats": ["With the correction, the projection is 64% Se p and 34% Tl s at the valence top, and 44% Tl s and 44% Se p at the conduction bottom. Both edges have much Se p in them. The correction lowers all of a shell's orbitals alike, so the method is unreliable for such a gap."]}}, "run_times": {"this_calculation": ["VASP, PBEsol-1/2 ground state and band-edge search, with the coarser runs that choose the correction (8 atoms, 5×5×5 k-mesh): 3.4 min on 16 vCPUs (Intel Xeon)."]}}